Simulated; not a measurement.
{"formula": "C18H28FeN14O2Se2", "space_group": "P-1", "property": "infrared spectrum", "method": {"name": "r²SCAN+rVV10, from the harmonic vibrations at Γ and the Born charges, with the response to a field in r²SCAN", "program": "dft", "known_error": "In our tests of r²SCAN on 200 measured infrared and Raman lines of 41 crystals, half of the frequencies were within 1.6% and nine in ten within 7%, soft ones worst, but no intensity was compared with a measurement."}, "notes": ["By symmetry, the optical modes are 96Ag, seen in Raman spectra alone; and 96Au, seen in infrared spectra alone.", "Only a few kinds of bond are examined in naming a mode's motion, so it may also stretch others.", "The lines are at their harmonic, transverse frequencies. Stability away from Γ wasn't calculated. Intensities are areas, averaged over directions and for a mole of the formula as it's written. A relative one has the largest as 100, and is null where symmetry forbids the line. Only the main shares of the kinetic energy are given.", "Harmonic stretches of bonds to H lie several per cent above the real ones.", "The remaining notes are on the crystal's structure and ground state.", "The gap in r²SCAN+rVV10 is typically 20 to 30% too narrow, by our tests."], "caution": "Some of these results are doubtful; see the notes after them.", "values": {"infrared_active_lines": 96, "strongest_line_cm-1": 3526, "its_intensity_km_per_mol": 2130, "total_intensity_km_per_mol": 9759, "highest_polar_longitudinal_frequency_cm-1": 3648, "lines": [{"frequency_cm-1": 25, "symmetry": "Au", "relative_intensity": 0, "raman_active": false, "kinetic_energy": "C 43%, N 30%"}, {"frequency_cm-1": 42, "symmetry": "Ag", "relative_intensity": null, "raman_active": true, "kinetic_energy": "Se 41%, O 22%, C 17%"}, {"frequency_cm-1": 47, "symmetry": "Au", "relative_intensity": 0, "raman_active": false, "kinetic_energy": "Se 34%, C 20%, N 19%"}, {"frequency_cm-1": 52, "symmetry": "Au", "relative_intensity": 0, "raman_active": false, "kinetic_energy": "Se 66%"}, {"frequency_cm-1": 58, "symmetry": "Ag", "relative_intensity": null, "raman_active": true, "kinetic_energy": "Se 34%, O 32%, C 16%"}, {"frequency_cm-1": 62, "symmetry": "Au", "relative_intensity": 1, "raman_active": false, "kinetic_energy": "O 46%, C 27%"}, {"frequency_cm-1": 65, "symmetry": "Ag", "relative_intensity": null, "raman_active": true, "kinetic_energy": "Se 68%"}, {"frequency_cm-1": 69, "symmetry": "Ag", "relative_intensity": null, "raman_active": true, "kinetic_energy": "Se 39%, C 25%, N 23%"}, {"frequency_cm-1": 73, "symmetry": "Au", "relative_intensity": 0, "raman_active": false, "kinetic_energy": "C 48%, N 27%"}, {"frequency_cm-1": 78, "symmetry": "Ag", "relative_intensity": null, "raman_active": true, "kinetic_energy": "O 37%, C 28%, N 27%"}, {"frequency_cm-1": 84, "symmetry": "Au", "relative_intensity": 0, "raman_active": false, "kinetic_energy": "C 40%, N 34%"}, {"frequency_cm-1": 90, "symmetry": "Au", "relative_intensity": 1, "raman_active": false, "kinetic_energy": "C 43%, O 24%"}, {"frequency_cm-1": 100, "symmetry": "Ag", "relative_intensity": null, "raman_active": true, "kinetic_energy": "N 44%, C 39%"}, {"frequency_cm-1": 104, "symmetry": "Au", "relative_intensity": 0, "raman_active": false, "kinetic_energy": "C 50%, N 18%"}, {"frequency_cm-1": 113, "symmetry": "Ag", "relative_intensity": null, "raman_active": true, "kinetic_energy": "N 47%, C 40%"}, {"frequency_cm-1": 125, "symmetry": "Ag", "relative_intensity": null, "raman_active": true, "kinetic_energy": "O 69%"}, {"frequency_cm-1": 129, "symmetry": "Au", "relative_intensity": 0, "raman_active": false, "kinetic_energy": "O 71%"}, {"frequency_cm-1": 130, "symmetry": "Ag", "relative_intensity": null, "raman_active": true, "kinetic_energy": "C 45%, N 27%, H 18%"}, {"frequency_cm-1": 146, "symmetry": "Au", "relative_intensity": 0, "raman_active": false, "kinetic_energy": "C 42%, N 26%, O 18%"}, {"frequency_cm-1": 150, "symmetry": "Ag", "relative_intensity": null, "raman_active": true, "kinetic_energy": "C 38%, N 33%"}, {"frequency_cm-1": 156, "symmetry": "Au", "relative_intensity": 0, "raman_active": false, "kinetic_energy": "C 60%, N 20%, H 18%"}, {"frequency_cm-1": 159, "symmetry": "Ag", "relative_intensity": null, "raman_active": true, "kinetic_energy": "Se 63%, C 18%"}, {"frequency_cm-1": 165, "symmetry": "Ag", "relative_intensity": null, "raman_active": true, "kinetic_energy": "C 38%, N 26%, O 20%"}, {"frequency_cm-1": 171, "symmetry": "Au", "relative_intensity": 0, "raman_active": false, "kinetic_energy": "C 32%, O 29%, N 19%"}, {"frequency_cm-1": 179, "symmetry": "Ag", "relative_intensity": null, "raman_active": true, "kinetic_energy": "C 30%, O 28%, N 20%"}, {"frequency_cm-1": 182, "symmetry": "Au", "relative_intensity": 0, "raman_active": false, "kinetic_energy": "C 57%, N 23%, H 18%"}, {"frequency_cm-1": 184, "symmetry": "Au", "relative_intensity": 0, "raman_active": false, "kinetic_energy": "C 48%, N 28%"}, {"frequency_cm-1": 185, "symmetry": "Ag", "relative_intensity": null, "raman_active": true, "kinetic_energy": "C 45%, N 28%, H 24%"}, {"frequency_cm-1": 196, "symmetry": "Au", "relative_intensity": 0, "raman_active": false, "kinetic_energy": "O 30%, C 28%, N 22%"}, {"frequency_cm-1": 198, "symmetry": "Ag", "relative_intensity": null, "raman_active": true, "kinetic_energy": "C 40%, N 37%, H 19%"}, {"frequency_cm-1": 204, "symmetry": "Ag", "relative_intensity": null, "raman_active": true, "kinetic_energy": "N 46%, C 31%, O 15%"}, {"frequency_cm-1": 226, "symmetry": "Ag", "relative_intensity": null, "raman_active": true, "kinetic_energy": "N 46%, C 33%, H 21%"}, {"frequency_cm-1": 237, "symmetry": "Au", "relative_intensity": 0, "raman_active": false, "kinetic_energy": "C 43%, N 42%"}, {"frequency_cm-1": 245, "symmetry": "Au", "relative_intensity": 0, "raman_active": false, "kinetic_energy": "C 45%, N 25%, H 19%"}, {"frequency_cm-1": 250, "symmetry": "Au", "relative_intensity": 0, "raman_active": false, "kinetic_energy": "C 48%, N 26%, H 20%"}, {"frequency_cm-1": 254, "symmetry": "Ag", "relative_intensity": null, "raman_active": true, "kinetic_energy": "C 42%, N 37%, H 18%"}, {"frequency_cm-1": 260, "symmetry": "Au", "relative_intensity": 1, "raman_active": false, "kinetic_energy": "C 46%, N 41%"}, {"frequency_cm-1": 263, "symmetry": "Ag", "relative_intensity": null, "raman_active": true, "kinetic_energy": "C 43%, N 38%, H 18%"}, {"frequency_cm-1": 274, "symmetry": "Au", "relative_intensity": 0, "raman_active": false, "kinetic_energy": "N 43%, C 40%"}, {"frequency_cm-1": 280, "symmetry": "Ag", "relative_intensity": null, "raman_active": true, "kinetic_energy": "N 52%, C 42%"}, {"frequency_cm-1": 287, "symmetry": "Au", "relative_intensity": 0, "raman_active": false, "kinetic_energy": "C 43%, N 42%"}, {"frequency_cm-1": 296, "symmetry": "Ag", "relative_intensity": null, "raman_active": true, "kinetic_energy": "N 56%, C 30%"}, {"frequency_cm-1": 312, "symmetry": "Ag", "relative_intensity": null, "raman_active": true, "kinetic_energy": "N 59%, C 32%"}, {"frequency_cm-1": 364, "symmetry": "Au", "relative_intensity": 0, "raman_active": false, "kinetic_energy": "C 42%, Fe 37%"}, {"frequency_cm-1": 372, "symmetry": "Au", "relative_intensity": 0, "raman_active": false, "kinetic_energy": "C 35%, Fe 28%, H 22%"}, {"frequency_cm-1": 379, "symmetry": "Au", "relative_intensity": 0, "raman_active": false, "kinetic_energy": "Fe 42%, C 29%"}, {"frequency_cm-1": 387, "symmetry": "Ag", "relative_intensity": null, "raman_active": true, "kinetic_energy": "H 42%, N 32%, C 26%"}, {"frequency_cm-1": 396, "symmetry": "Ag", "relative_intensity": null, "raman_active": true, "kinetic_energy": "H 34%, N 34%, C 31%"}, {"frequency_cm-1": 399, "symmetry": "Au", "relative_intensity": 2, "raman_active": false, "kinetic_energy": "N 34%, H 29%, C 27%"}, {"frequency_cm-1": 420, "symmetry": "Au", "relative_intensity": 4, "raman_active": false, "kinetic_energy": "C 32%, H 28%, N 23%"}, {"frequency_cm-1": 428, "symmetry": "Ag", "relative_intensity": null, "raman_active": true, "kinetic_energy": "C 39%, N 35%, H 25%"}, {"frequency_cm-1": 434, "symmetry": "Ag", "relative_intensity": null, "raman_active": true, "kinetic_energy": "C 46%, N 42%"}, {"frequency_cm-1": 441, "symmetry": "Au", "relative_intensity": 6, "raman_active": false, "kinetic_energy": "H 69%"}, {"frequency_cm-1": 446, "symmetry": "Ag", "relative_intensity": null, "raman_active": true, "kinetic_energy": "H 55%, C 25%, N 18%"}, {"frequency_cm-1": 448, "symmetry": "Au", "relative_intensity": 2, "raman_active": false, "kinetic_energy": "C 39%, N 31%, H 19%"}, {"frequency_cm-1": 464, "symmetry": "Au", "relative_intensity": 3, "raman_active": false, "kinetic_energy": "N 39%, C 30%, Fe 17%"}, {"frequency_cm-1": 470, "symmetry": "Au", "relative_intensity": 7, "raman_active": false, "kinetic_energy": "N 45%, C 27%, Fe 19%"}, {"frequency_cm-1": 472, "symmetry": "Au", "relative_intensity": 0, "raman_active": false, "kinetic_energy": "N 40%, C 30%, Fe 20%"}, {"frequency_cm-1": 532, "symmetry": "Ag", "relative_intensity": null, "raman_active": true, "kinetic_energy": "H 69%, C 26%"}, {"frequency_cm-1": 532, "symmetry": "Au", "relative_intensity": 17, "raman_active": false, "kinetic_energy": "H 92%"}, {"frequency_cm-1": 540, "symmetry": "Ag", "relative_intensity": null, "raman_active": true, "kinetic_energy": "H 53%, C 40%"}, {"frequency_cm-1": 551, "symmetry": "Ag", "relative_intensity": null, "raman_active": true, "kinetic_energy": "C 53%, H 37%"}, {"frequency_cm-1": 640, "symmetry": "Au", "relative_intensity": 11, "raman_active": false, "kinetic_energy": "H 81%"}, {"frequency_cm-1": 647, "symmetry": "Ag", "relative_intensity": null, "raman_active": true, "kinetic_energy": "H 80%"}, {"frequency_cm-1": 659, "symmetry": "Ag", "relative_intensity": null, "raman_active": true, "kinetic_energy": "N 39%, C 33%, H 27%"}, {"frequency_cm-1": 663, "symmetry": "Au", "relative_intensity": 0, "raman_active": false, "kinetic_energy": "N 43%, C 29%, H 25%"}, {"frequency_cm-1": 664, "symmetry": "Ag", "relative_intensity": null, "raman_active": true, "kinetic_energy": "N 43%, C 37%, H 19%"}, {"frequency_cm-1": 667, "symmetry": "Au", "relative_intensity": 1, "raman_active": false, "kinetic_energy": "N 41%, C 36%, H 16%"}, {"frequency_cm-1": 668, "symmetry": "Ag", "relative_intensity": null, "raman_active": true, "kinetic_energy": "N 49%, C 35%"}, {"frequency_cm-1": 669, "symmetry": "Au", "relative_intensity": 8, "raman_active": false, "kinetic_energy": "C 38%, N 29%, H 24%"}, {"frequency_cm-1": 675, "symmetry": "Au", "relative_intensity": 2, "raman_active": false, "kinetic_energy": "N 42%, H 36%, C 20%"}, {"frequency_cm-1": 681, "symmetry": "Au", "relative_intensity": 0, "raman_active": false, "kinetic_energy": "H 41%, C 30%, N 28%"}, {"frequency_cm-1": 682, "symmetry": "Ag", "relative_intensity": null, "raman_active": true, "kinetic_energy": "C 46%, N 29%, H 24%"}, {"frequency_cm-1": 685, "symmetry": "Ag", "relative_intensity": null, "raman_active": true, "kinetic_energy": "N 40%, C 37%, H 23%"}, {"frequency_cm-1": 697, "symmetry": "Ag", "relative_intensity": null, "raman_active": true, "kinetic_energy": "N 52%, C 29%, H 18%"}, {"frequency_cm-1": 697, "symmetry": "Au", "relative_intensity": 3, "raman_active": false, "kinetic_energy": "N 56%, C 23%, H 21%"}, {"frequency_cm-1": 702, "symmetry": "Au", "relative_intensity": 6, "raman_active": false, "kinetic_energy": "N 54%, C 25%, H 21%"}, {"frequency_cm-1": 706, "symmetry": "Ag", "relative_intensity": null, "raman_active": true, "kinetic_energy": "N 54%, C 27%, H 19%"}, {"frequency_cm-1": 796, "symmetry": "Au", "relative_intensity": 2, "raman_active": false, "kinetic_energy": "H 51%, C 37%"}, {"frequency_cm-1": 810, "symmetry": "Au", "relative_intensity": 3, "raman_active": false, "kinetic_energy": "H 55%, C 36%"}, {"frequency_cm-1": 829, "symmetry": "Ag", "relative_intensity": null, "raman_active": true, "kinetic_energy": "C 55%, H 43%"}, {"frequency_cm-1": 839, "symmetry": "Ag", "relative_intensity": null, "raman_active": true, "kinetic_energy": "C 53%, H 46%"}, {"frequency_cm-1": 849, "symmetry": "Ag", "relative_intensity": null, "raman_active": true, "kinetic_energy": "H 67%, C 28%"}, {"frequency_cm-1": 849, "symmetry": "Au", "relative_intensity": 4, "raman_active": false, "kinetic_energy": "H 67%, C 28%"}, {"frequency_cm-1": 860, "symmetry": "Ag", "relative_intensity": null, "raman_active": true, "kinetic_energy": "H 71%, C 25%"}, {"frequency_cm-1": 862, "symmetry": "Au", "relative_intensity": 3, "raman_active": false, "kinetic_energy": "H 70%, C 26%"}, {"frequency_cm-1": 887, "symmetry": "Ag", "relative_intensity": null, "raman_active": true, "kinetic_energy": "H 72%, C 25%"}, {"frequency_cm-1": 891, "symmetry": "Au", "relative_intensity": 2, "raman_active": false, "kinetic_energy": "H 71%, C 25%"}, {"frequency_cm-1": 919, "symmetry": "Ag", "relative_intensity": null, "raman_active": true, "kinetic_energy": "H 76%, C 22%"}, {"frequency_cm-1": 920, "symmetry": "Au", "relative_intensity": 3, "raman_active": false, "kinetic_energy": "H 75%, C 22%"}, {"frequency_cm-1": 933, "symmetry": "Au", "relative_intensity": 0, "raman_active": false, "kinetic_energy": "H 64%, C 30%"}, {"frequency_cm-1": 943, "symmetry": "Au", "relative_intensity": 0, "raman_active": false, "kinetic_energy": "H 67%, C 27%"}, {"frequency_cm-1": 992, "symmetry": "Ag", "relative_intensity": null, "raman_active": true, "kinetic_energy": "C 48%, H 37%, N 15%"}, {"frequency_cm-1": 998, "symmetry": "Ag", "relative_intensity": null, "raman_active": true, "kinetic_energy": "C 50%, H 37%"}, {"frequency_cm-1": 1007, "symmetry": "Ag", "relative_intensity": null, "raman_active": true, "kinetic_energy": "N 56%, C 34%"}, {"frequency_cm-1": 1007, "symmetry": "Au", "relative_intensity": 0, "raman_active": false, "kinetic_energy": "C 46%, N 34%, H 19%"}, {"frequency_cm-1": 1009, "symmetry": "Au", "relative_intensity": 0, "raman_active": false, "kinetic_energy": "N 44%, C 41%"}, {"frequency_cm-1": 1011, "symmetry": "Au", "relative_intensity": 0, "raman_active": false, "kinetic_energy": "C 53%, N 26%, H 21%"}, {"frequency_cm-1": 1014, "symmetry": "Au", "relative_intensity": 1, "raman_active": false, "kinetic_energy": "C 44%, N 36%, H 20%"}, {"frequency_cm-1": 1020, "symmetry": "Ag", "relative_intensity": null, "raman_active": true, "kinetic_energy": "N 57%, C 34%"}, {"frequency_cm-1": 1033, "symmetry": "Ag", "relative_intensity": null, "raman_active": true, "kinetic_energy": "N 60%, H 21%, C 19%"}, {"frequency_cm-1": 1040, "symmetry": "Au", "relative_intensity": 4, "raman_active": false, "kinetic_energy": "N 47%, C 30%, H 23%"}, {"frequency_cm-1": 1042, "symmetry": "Ag", "relative_intensity": null, "raman_active": true, "kinetic_energy": "N 63%, C 23%"}, {"frequency_cm-1": 1046, "symmetry": "Au", "relative_intensity": 9, "raman_active": false, "kinetic_energy": "N 61%, C 25%"}, {"frequency_cm-1": 1090, "symmetry": "Ag", "relative_intensity": null, "raman_active": true, "kinetic_energy": "C 61%, H 36%"}, {"frequency_cm-1": 1093, "symmetry": "Ag", "relative_intensity": null, "raman_active": true, "kinetic_energy": "C 62%, H 35%"}, {"frequency_cm-1": 1103, "symmetry": "Ag", "relative_intensity": null, "raman_active": true, "kinetic_energy": "C 58%, H 39%"}, {"frequency_cm-1": 1110, "symmetry": "Ag", "relative_intensity": null, "raman_active": true, "kinetic_energy": "C 58%, H 39%"}, {"frequency_cm-1": 1138, "symmetry": "Au", "relative_intensity": 5, "raman_active": false, "kinetic_energy": "H 45%, C 40%"}, {"frequency_cm-1": 1139, "symmetry": "Ag", "relative_intensity": null, "raman_active": true, "kinetic_energy": "H 49%, C 35%, N 15%"}, {"frequency_cm-1": 1146, "symmetry": "Au", "relative_intensity": 4, "raman_active": false, "kinetic_energy": "H 49%, C 37%"}, {"frequency_cm-1": 1152, "symmetry": "Ag", "relative_intensity": null, "raman_active": true, "kinetic_energy": "H 52%, C 33%"}, {"frequency_cm-1": 1156, "symmetry": "Au", "relative_intensity": 2, "raman_active": false, "kinetic_energy": "H 68%, C 17%"}, {"frequency_cm-1": 1165, "symmetry": "Au", "relative_intensity": 0, "raman_active": false, "kinetic_energy": "H 70%, N 15%"}, {"frequency_cm-1": 1223, "symmetry": "Ag", "relative_intensity": null, "raman_active": true, "kinetic_energy": "H 63%, N 20%, C 17%"}, {"frequency_cm-1": 1223, "symmetry": "Au", "relative_intensity": 0, "raman_active": false, "kinetic_energy": "H 66%, N 22%"}, {"frequency_cm-1": 1224, "symmetry": "Ag", "relative_intensity": null, "raman_active": true, "kinetic_energy": "H 67%, N 24%"}, {"frequency_cm-1": 1228, "symmetry": "Au", "relative_intensity": 1, "raman_active": false, "kinetic_energy": "H 64%, C 20%, N 16%"}, {"frequency_cm-1": 1237, "symmetry": "Au", "relative_intensity": 1, "raman_active": false, "kinetic_energy": "H 61%, N 31%"}, {"frequency_cm-1": 1240, "symmetry": "Ag", "relative_intensity": null, "raman_active": true, "kinetic_energy": "N 42%, H 39%, C 19%"}, {"frequency_cm-1": 1240, "symmetry": "Ag", "relative_intensity": null, "raman_active": true, "kinetic_energy": "N 40%, H 36%, C 24%"}, {"frequency_cm-1": 1244, "symmetry": "Au", "relative_intensity": 2, "raman_active": false, "kinetic_energy": "H 65%, N 18%, C 17%"}, {"frequency_cm-1": 1302, "symmetry": "Au", "relative_intensity": 0, "raman_active": false, "kinetic_energy": "N 42%, H 37%, C 21%"}, {"frequency_cm-1": 1309, "symmetry": "Ag", "relative_intensity": null, "raman_active": true, "kinetic_energy": "H 72%, C 16%"}, {"frequency_cm-1": 1314, "symmetry": "Ag", "relative_intensity": null, "raman_active": true, "kinetic_energy": "H 42%, N 34%, C 25%"}, {"frequency_cm-1": 1315, "symmetry": "Au", "relative_intensity": 5, "raman_active": false, "kinetic_energy": "N 38%, H 34%, C 28%"}, {"frequency_cm-1": 1316, "symmetry": "Ag", "relative_intensity": null, "raman_active": true, "kinetic_energy": "N 37%, C 33%, H 30%"}, {"frequency_cm-1": 1317, "symmetry": "Au", "relative_intensity": 8, "raman_active": false, "kinetic_energy": "N 39%, C 34%, H 27%"}, {"frequency_cm-1": 1326, "symmetry": "Ag", "relative_intensity": null, "raman_active": true, "kinetic_energy": "N 40%, H 31%, C 29%"}, {"frequency_cm-1": 1326, "symmetry": "Au", "relative_intensity": 3, "raman_active": false, "kinetic_energy": "N 38%, H 33%, C 29%"}, {"frequency_cm-1": 1330, "symmetry": "Ag", "relative_intensity": null, "raman_active": true, "kinetic_energy": "H 53%, N 32%, C 16%"}, {"frequency_cm-1": 1347, "symmetry": "Au", "relative_intensity": 0, "raman_active": false, "kinetic_energy": "H 55%, C 26%, N 20%"}, {"frequency_cm-1": 1348, "symmetry": "Ag", "relative_intensity": null, "raman_active": true, "kinetic_energy": "H 65%, N 21%"}, {"frequency_cm-1": 1350, "symmetry": "Au", "relative_intensity": 2, "raman_active": false, "kinetic_energy": "H 43%, C 29%, N 28%"}, {"frequency_cm-1": 1364, "symmetry": "Au", "relative_intensity": 2, "raman_active": false, "kinetic_energy": "H 47%, C 33%, N 20%"}, {"frequency_cm-1": 1368, "symmetry": "Ag", "relative_intensity": null, "raman_active": true, "kinetic_energy": "H 42%, C 35%, N 23%"}, {"frequency_cm-1": 1380, "symmetry": "Ag", "relative_intensity": null, "raman_active": true, "kinetic_energy": "H 57%, C 28%, N 15%"}, {"frequency_cm-1": 1383, "symmetry": "Au", "relative_intensity": 2, "raman_active": false, "kinetic_energy": "H 64%, C 27%"}, {"frequency_cm-1": 1383, "symmetry": "Ag", "relative_intensity": null, "raman_active": true, "kinetic_energy": "H 53%, C 34%"}, {"frequency_cm-1": 1388, "symmetry": "Ag", "relative_intensity": null, "raman_active": true, "kinetic_energy": "H 52%, C 30%, N 17%"}, {"frequency_cm-1": 1390, "symmetry": "Au", "relative_intensity": 2, "raman_active": false, "kinetic_energy": "H 54%, C 28%, N 19%"}, {"frequency_cm-1": 1392, "symmetry": "Au", "relative_intensity": 2, "raman_active": false, "kinetic_energy": "H 55%, C 27%, N 17%"}, {"frequency_cm-1": 1400, "symmetry": "Ag", "relative_intensity": null, "raman_active": true, "kinetic_energy": "H 64%, C 35%"}, {"frequency_cm-1": 1411, "symmetry": "Ag", "relative_intensity": null, "raman_active": true, "kinetic_energy": "H 66%, C 29%"}, {"frequency_cm-1": 1460, "symmetry": "Ag", "relative_intensity": null, "raman_active": true, "kinetic_energy": "H 91%"}, {"frequency_cm-1": 1461, "symmetry": "Ag", "relative_intensity": null, "raman_active": true, "kinetic_energy": "H 91%"}, {"frequency_cm-1": 1462, "symmetry": "Au", "relative_intensity": 3, "raman_active": false, "kinetic_energy": "H 82%"}, {"frequency_cm-1": 1468, "symmetry": "Ag", "relative_intensity": null, "raman_active": true, "kinetic_energy": "H 85%"}, {"frequency_cm-1": 1469, "symmetry": "Au", "relative_intensity": 4, "raman_active": false, "kinetic_energy": "H 87%"}, {"frequency_cm-1": 1477, "symmetry": "Au", "relative_intensity": 0, "raman_active": false, "kinetic_energy": "H 84%"}, {"frequency_cm-1": 1480, "symmetry": "Au", "relative_intensity": 0, "raman_active": false, "kinetic_energy": "H 87%"}, {"frequency_cm-1": 1483, "symmetry": "Ag", "relative_intensity": null, "raman_active": true, "kinetic_energy": "H 84%"}, {"frequency_cm-1": 1489, "symmetry": "Ag", "relative_intensity": null, "raman_active": true, "kinetic_energy": "N 45%, H 30%, C 24%"}, {"frequency_cm-1": 1491, "symmetry": "Au", "relative_intensity": 2, "raman_active": false, "kinetic_energy": "N 45%, H 31%, C 24%"}, {"frequency_cm-1": 1497, "symmetry": "Ag", "relative_intensity": null, "raman_active": true, "kinetic_energy": "N 52%, C 30%, H 18%"}, {"frequency_cm-1": 1499, "symmetry": "Au", "relative_intensity": 0, "raman_active": false, "kinetic_energy": "N 46%, C 28%, H 27%"}, {"frequency_cm-1": 1548, "symmetry": "Au", "relative_intensity": 7, "raman_active": false, "kinetic_energy": "C 52%, N 30%, H 18%"}, {"frequency_cm-1": 1549, "symmetry": "Ag", "relative_intensity": null, "raman_active": true, "kinetic_energy": "C 52%, N 29%, H 18%"}, {"frequency_cm-1": 1553, "symmetry": "Au", "relative_intensity": 7, "raman_active": false, "kinetic_energy": "C 53%, N 27%, H 20%"}, {"frequency_cm-1": 1557, "symmetry": "Ag", "relative_intensity": null, "raman_active": true, "kinetic_energy": "C 53%, N 28%, H 19%"}, {"frequency_cm-1": 1646, "symmetry": "Ag", "relative_intensity": null, "raman_active": true, "kinetic_energy": "H 93%"}, {"frequency_cm-1": 1648, "symmetry": "Au", "relative_intensity": 8, "raman_active": false, "kinetic_energy": "H 93%"}, {"frequency_cm-1": 2141, "symmetry": "Ag", "relative_intensity": null, "raman_active": true, "kinetic_energy": "C 57%, N 43%"}, {"frequency_cm-1": 2143, "symmetry": "Au", "relative_intensity": 29, "raman_active": false, "kinetic_energy": "C 57%, N 43%"}, {"frequency_cm-1": 2986, "symmetry": "Ag", "relative_intensity": null, "raman_active": true, "kinetic_energy": "H 94%"}, {"frequency_cm-1": 3001, "symmetry": "Au", "relative_intensity": 0, "raman_active": false, "kinetic_energy": "H 94%"}, {"frequency_cm-1": 3011, "symmetry": "Ag", "relative_intensity": null, "raman_active": true, "kinetic_energy": "H 95%"}, {"frequency_cm-1": 3022, "symmetry": "Au", "relative_intensity": 4, "raman_active": false, "kinetic_energy": "H 95%"}, {"frequency_cm-1": 3036, "symmetry": "Ag", "relative_intensity": null, "raman_active": true, "kinetic_energy": "H 94%"}, {"frequency_cm-1": 3037, "symmetry": "Au", "relative_intensity": 2, "raman_active": false, "kinetic_energy": "H 95%"}, {"frequency_cm-1": 3039, "symmetry": "Ag", "relative_intensity": null, "raman_active": true, "kinetic_energy": "H 93%"}, {"frequency_cm-1": 3042, "symmetry": "Au", "relative_intensity": 0, "raman_active": false, "kinetic_energy": "H 94%"}, {"frequency_cm-1": 3051, "symmetry": "Ag", "relative_intensity": null, "raman_active": true, "kinetic_energy": "H 92%"}, {"frequency_cm-1": 3054, "symmetry": "Ag", "relative_intensity": null, "raman_active": true, "kinetic_energy": "H 92%"}, {"frequency_cm-1": 3070, "symmetry": "Au", "relative_intensity": 1, "raman_active": false, "kinetic_energy": "H 91%"}, {"frequency_cm-1": 3072, "symmetry": "Au", "relative_intensity": 2, "raman_active": false, "kinetic_energy": "H 91%"}, {"frequency_cm-1": 3095, "symmetry": "Ag", "relative_intensity": null, "raman_active": true, "kinetic_energy": "H 90%"}, {"frequency_cm-1": 3096, "symmetry": "Au", "relative_intensity": 0, "raman_active": false, "kinetic_energy": "H 90%"}, {"frequency_cm-1": 3118, "symmetry": "Ag", "relative_intensity": null, "raman_active": true, "kinetic_energy": "H 91%"}, {"frequency_cm-1": 3118, "symmetry": "Au", "relative_intensity": 2, "raman_active": false, "kinetic_energy": "H 91%"}, {"frequency_cm-1": 3208, "symmetry": "Ag", "relative_intensity": null, "raman_active": true, "kinetic_energy": "H 91%"}, {"frequency_cm-1": 3209, "symmetry": "Au", "relative_intensity": 17, "raman_active": false, "kinetic_energy": "H 91%"}, {"frequency_cm-1": 3213, "symmetry": "Ag", "relative_intensity": null, "raman_active": true, "kinetic_energy": "H 90%"}, {"frequency_cm-1": 3213, "symmetry": "Au", "relative_intensity": 1, "raman_active": false, "kinetic_energy": "H 90%"}, {"frequency_cm-1": 3250, "symmetry": "Au", "relative_intensity": 11, "raman_active": false, "kinetic_energy": "H 91%"}, {"frequency_cm-1": 3251, "symmetry": "Ag", "relative_intensity": null, "raman_active": true, "kinetic_energy": "H 91%"}, {"frequency_cm-1": 3258, "symmetry": "Au", "relative_intensity": 10, "raman_active": false, "kinetic_energy": "H 91%"}, {"frequency_cm-1": 3258, "symmetry": "Ag", "relative_intensity": null, "raman_active": true, "kinetic_energy": "H 91%"}, {"frequency_cm-1": 3524, "symmetry": "Ag", "relative_intensity": null, "raman_active": true, "kinetic_energy": "H 95%", "motion": "stretches O–H"}, {"frequency_cm-1": 3526, "symmetry": "Au", "relative_intensity": 100, "raman_active": false, "kinetic_energy": "H 95%", "motion": "stretches O–H"}, {"frequency_cm-1": 3640, "symmetry": "Au", "relative_intensity": 91, "raman_active": false, "kinetic_energy": "H 93%", "motion": "stretches O–H"}, {"frequency_cm-1": 3642, "symmetry": "Ag", "relative_intensity": null, "raman_active": true, "kinetic_energy": "H 93%", "motion": "stretches O–H"}]}, "structure": {"cell": {"a": 7.381, "b": 9.149, "c": 10.219, "alpha": 114.76, "beta": 91.77, "gamma": 96.06}, "sites": [["Fe", "1a", 0, 0, 0], ["C", "2i", 0.0758, 0.8258, 0.6904], ["C", "2i", 0.1502, 0.7047, 0.0013], ["C", "2i", 0.1571, 0.0793, 0.7696], ["C", "2i", 0.2648, 0.0824, 0.5398], ["C", "2i", 0.2983, 0.269, 0.1568], ["C", "2i", 0.3842, 0.049, 0.1409], ["C", "2i", 0.4082, 0.5038, 0.5322], ["C", "2i", 0.4259, 0.544, 0.6924], ["C", "2i", 0.4711, 0.0845, 0.5362], ["O", "2i", 0.0166, 0.5697, 0.3121], ["N", "2i", 0.0741, 0.8013, 0.9826], ["N", "2i", 0.0859, 0.9673, 0.8111], ["N", "2i", 0.1348, 0.8454, 0.5775], ["N", "2i", 0.1866, 0.0072, 0.6296], ["N", "2i", 0.2429, 0.1098, 0.1005], ["N", "2i", 0.4638, 0.2999, 0.2257], ["N", "2i", 0.4795, 0.8391, 0.7824], ["H", "2i", -0.0652, 0.4251, 0.7733], ["H", "2i", 0.0274, 0.7082, 0.6868], ["H", "2i", 0.0756, 0.6679, 0.3928], ["H", "2i", 0.1849, 0.2088, 0.8353], ["H", "2i", 0.1962, 0.0146, 0.4312], ["H", "2i", 0.2272, 0.2052, 0.5834], ["H", "2i", 0.2222, 0.3603, 0.1503], ["H", "2i", 0.2922, 0.5471, 0.735], ["H", "2i", 0.3211, 0.387, 0.4775], ["H", "2i", 0.3347, 0.5932, 0.5153], ["H", "2i", 0.3877, 0.922, 0.1128], ["H", "2i", 0.4636, 0.8509, 0.3533], ["H", "2i", 0.4832, 0.8446, 0.5232], ["H", "2i", 0.4948, 0.455, 0.7133], ["Se", "2i", 0.2889, 0.5745, 0.0357]], "relaxed_in": "r²SCAN+rVV10", "starting_structure": "a measured one from the Crystallography Open Database"}, "ground_state": {"method": "r²SCAN+rVV10", "program": "dft", "energy_above_hull_meV_per_atom": 198, "magnetic_order": "none"}, "notes_on_the_results": {"notes": ["The second strongest line, at 3640 cm⁻¹, is 91% as strong as the strongest, so a small error could make them change places.", "The Born charges, as means over directions and each element's atoms, are −0.26 for Fe, 0.29 for C, −1.10 for O, −0.39 for N, 0.15 for H and −0.80 for Se. A line's dipole needn't follow from the mean Born charges, since their principal values run from −1.64 to 0.63 for Fe, from −0.24 to 1.96 for C, from −1.43 to −0.92 for O, from −1.17 to 0.13 for N, from −0.25 to 1.20 for H and from −1.47 to −0.44 for Se.", "The polar mode at 25 cm⁻¹ is so soft that a small error in the forces would move it far.", "The lowest vibration at Γ, at 25 cm⁻¹, is too near zero to tell whether the crystal would distort.", "The remaining notes are on the crystal's structure and ground state.", "Its volume ends 10% smaller than in the measured structure from which it began. The calculation leaves out thermal and zero-point expansion.", "An atom of Fe has a shortest bond of 1.89 Å, against 2.14 in the starting structure. So it may have ended in a lower spin state than the real crystal's, and then the structure, moments and gap aren't the real one's."]}, "run_times": {"this_property": ["r²SCAN+rVV10 finite-difference Γ-point phonons with their ground state (65 atoms, 36 k-points): 49 min on 16 vCPUs (AMD EPYC).", "r²SCAN DFPT permittivity and Born charges with their ground state (65 atoms, 36 k-points, further k-points of its own for the field's response): 71 s on 16 vCPUs (AMD EPYC).", "Together these used 13 vCPU-hours."]}}